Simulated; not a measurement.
{"step": "SiCl4* → SiCl3* + Cl*", "covered_by": "Si*, 18 in the cell, or 14.5 a nm²", "face": "tetragonal WSi₂(112)", "about": "Part of a network of reactions for the thermal atomic layer deposition of WSi2 on itself. The slab was cut from the crystal at rev-vdW-DF2's lattice (a = 3.226, c = 7.858 Å), and is 8.4 Å thick, with its lowest 57% of atoms held and Si outermost. In rev-vdW-DF2 it had the lowest surface energy of 19 endings of 9 low-index faces that aren't polar, each in its smallest cell, at chemical potentials midway between those of the film's equilibria with its two neighbouring solids. In rev-vdW-DF2's tests of this slab with Cl, CO and an adatom, a finer k-mesh than the energies' moved an energy of adsorption by up to 0.005 eV (0.3%), a wider cell (where the site was the same) by 0.04 eV (2.4%), and more held layers by 0.09 eV (5.5%), where the percentages are of those energies' mean size. Its outer atoms shift off their symmetric places, in patterns that lie within 0.02 eV a cell of one another. The film is taken to be this form of the crystal, though it may grow in another, or be amorphous.", "method": "Plane-wave PAW DFT in our DFT code. rev-vdW-DF2 made the structures and vibrations, from starts that learned potentials proposed, and r²SCAN+rVV10, optB88-vdW and RPBE are single points on those structures. optB88-vdW is close kin to rev-vdW-DF2, so their agreement shows little. RPBE has no dispersion, so it binds large fragments too weakly, to the slab and to each other. A star marks what is adsorbed. Energies are electronic, with no zero-point energy unless they say so. PET-MAD ran with D3 dispersion. The slab is W24Si60, with its lowest 48 atoms held, in a cell of 1.24 nm² by 30 Å, with a dipole correction. Its k-mesh is 2×2 shifted for structures and 3×3 for energies, which are extrapolated from a Gaussian smearing of 0.2 eV. Each energy had a search for lower electronic states. rev-vdW-DF2's also tested for a magnet, and the other methods have spin only where it found one. In a bond or a structure the slab's atoms are marked (s) and the layer's (l), and z is from the slab's highest atom under the layer alone. Atoms count as bonded within 1.22 times the sum of their covalent radii plus 0.1 Å, and hollows of different stacking aren't told apart. Wavenumbers are with the slab held still, so by the reduced mass the stretch of a bond to one of its atoms is too low, by up to about half where that atom is much the lighter. The layer is held still too, so the stretch of a heavy atom's bond to one of its light atoms can be several times too low. The layer serves as the surface. Its atoms stay near their places in the lowest arrangement found in which all touch the slab, and none of the slab's moves by over about 1.8 Å. Each energy is taken against that layer alone. Whatever the equation names is added to the whole layer. Whether such a layer would form, or last at a process's temperature, isn't tested here. Each reactant and product is at its lowest found, in a cell of its own with the whole layer. But SiCl4* was sought by landing the free molecule, so a lower form may lie behind a barrier. A path may pass through such a form, and the values still count from the given one.", "the_layer_alone_in_rev-vdW-DF2": {"copies_by_their_bonds": {"Si to 1 Si": 7, "Si to 2 Si and 1 W": 6, "Si to 2 Si": 2, "Si to 1 Si and 1 W": 1, "Si to 3 Si and 1 W": 1, "Si to 3 Si": 1}, "contacts_of_bonding_length_between_copies": {"Si–Si": 27}, "it_rebuilds_the_face": "It moves atoms of the slab by up to about 1.4 Å."}, "search": "The learned potential PET-MAD began 36 scans and 80 guesses with the bonds half made, and refined the lowest. DFT tried 2 of its lowest paths, and a lower one may exist. Moves between sites are taken to be faster than the step.", "known_errors": ["Against 15 barriers of small molecules on Ru, Rh, Ir and NiAl, derived from measurements (three are those of functionals that match molecular beams, one of them RPBE), the mean absolute error was 0.41 eV (46% of the mean size) in rev-vdW-DF2, 0.50 (55%) in r²SCAN+rVV10, 0.35 (39%) in optB88-vdW and 0.16 (18%) in RPBE. On average rev-vdW-DF2 put the 7 from the gas 0.56 eV (77%) too low, the 5 splittings on the surface 0.29 eV (31%) too low and the 3 recombinations 0.28 eV (22%) too high. In rev-vdW-DF2, 29 differences between them of over 0.2 eV (0.87 on average) were 58% off, and 86% had the right sign. So rev-vdW-DF2 missed our pass mark (0.2 eV and 25%, with differences under 50% off and 85% right in sign). RPBE met it. Trends between faces are barely tested. No measured case had a halogen, a precursor or a large ligand, or was on Mo or a silicide.", "That check is of clean faces. Among spectators only two values were checked, water's binding among O on Ru and CO's barrier to burning among O on Rh (with 0.44 of a layer, against the measured 0.5), and the mean absolute error was 0.18 eV (20% of the mean size) in rev-vdW-DF2, 0.33 (37%) in r²SCAN+rVV10, 0.18 (21%) in optB88-vdW and 0.27 (30%) in RPBE. These are too few for a pass.", "A lower arrangement may exist. A fragment that is no step's reactant has seldom had such a start.", "Of 161 random states and tops on covered faces, a search twice as long from another seed found one lower by over 0.1 eV for 29 (18%), by 1.12 eV at most, and only a higher one for 25. It found one for 1 of the 2 that had none.", "In 14 random cases with no spin in the narrower cells, VASP's r²SCAN+rVV10 gave the saddles' heights over their two ends within 0.008 eV of this program's on average (1.0% of their mean size), and 0.04 eV at worst."], "outcome": "The top is a saddle that was converged on DFT's forces, with a negative curvature along its mode. DFT relaxations from its two sides gave the structures before and after it. Those could stop at 0.05 eV/Å, so either may be a shelf and no true minimum. The saddle's mode hardly changes the reacting Si–Cl distance, so it's mainly another motion, such as a turn, a slide or an approach to the slab.", "top_above_the_reactants_eV": {"covered": {"rev-vdW-DF2": 0.42, "r²SCAN+rVV10": 0.51, "optB88-vdW": 0.44, "RPBE": 0.66, "range": "0.24 eV, 47% of their mean size (0.09 eV without RPBE)"}, "clean": {"rev-vdW-DF2": 0.43, "r²SCAN+rVV10": 0.55, "optB88-vdW": 0.43, "RPBE": 0.76}}, "top_above_the_free_molecule_eV": {"covered": {"rev-vdW-DF2": 0.0, "r²SCAN+rVV10": 0.07, "optB88-vdW": -0.09, "RPBE": 0.9, "range": "0.99 eV, 374% of their mean size (0.16 eV without RPBE)", "signs": "differ"}, "clean": {"rev-vdW-DF2": 0.02, "r²SCAN+rVV10": 0.12, "optB88-vdW": -0.08, "RPBE": 0.99}}, "top_above_the_products_eV": {"covered": {"rev-vdW-DF2": 2.08, "r²SCAN+rVV10": 2.2, "optB88-vdW": 2.52, "RPBE": 2.16, "range": "0.44 eV, 20% of their mean size (0.44 eV without RPBE)"}, "clean": {"rev-vdW-DF2": 1.95, "r²SCAN+rVV10": 2.19, "optB88-vdW": 1.95, "RPBE": 2.19}}, "reaction_energy_eV": {"covered": {"rev-vdW-DF2": -1.66, "r²SCAN+rVV10": -1.69, "optB88-vdW": -2.08, "RPBE": -1.5, "range": "0.58 eV, 33% of their mean size (0.42 eV without RPBE)", "signs": "agree"}, "clean": {"rev-vdW-DF2": -1.52, "r²SCAN+rVV10": -1.64, "optB88-vdW": -1.52, "RPBE": -1.43}}, "rise_of_the_top_from_the_clean_face_eV": {"rev-vdW-DF2": -0.02, "r²SCAN+rVV10": -0.05, "optB88-vdW": 0.0, "RPBE": -0.08, "range": "0.08 eV, of values near zero (0.05 eV without RPBE)", "signs": "too near zero to tell"}, "rates": {"about": "By transition-state theory, at kT/h over the highest in free energy of the top and the two sides, with no tunnelling, diffusion or count of equivalent paths. Where two fragments meet, a constant is per site, and is to be multiplied by both coverages. The adsorbate's atoms vibrate harmonically on a rigid slab, with imaginary modes and those under 50 cm⁻¹ raised to that, which understates the entropy of what is loosely bound. They leave out the layer's own vibrations and the entropy of its arrangements.", "°C": [200, 300, 400], "forward": {"rev-vdW-DF2_zero_point_change_to_the_top_eV": -0.02, "rev-vdW-DF2_prefactor_over_the_top_at_300_°C_per_s": "1.3e+12", "log10_rate_constant_per_s": {"rev-vdW-DF2": [7.8, 8.6, 9.1], "r²SCAN+rVV10": [6.9, 7.8, 8.5], "optB88-vdW": [7.6, 8.4, 9.0], "RPBE": [5.3, 6.5, 7.4], "range": [2.5, 2.1, 1.7], "range_without_RPBE": [0.9, 0.8, 0.6]}}, "backward": {"rev-vdW-DF2_zero_point_change_to_the_top_eV": -0.01, "rev-vdW-DF2_prefactor_over_the_top_at_300_°C_per_s": "2.2e+12", "log10_rate_constant_per_s": {"rev-vdW-DF2": [-9.8, -5.9, -3.2], "r²SCAN+rVV10": [-11.0, -6.9, -4.0], "optB88-vdW": [-14.4, -9.7, -6.5], "RPBE": [-10.6, -6.6, -3.7], "range": [4.6, 3.8, 3.3], "range_without_RPBE": [4.6, 3.8, 3.3]}}, "from_the_gas": {"about": "Of an ideal gas that is trapped at every collision, and then either leaves or takes this step, on 15 sites a nm².", "collisions_per_site_and_s_at_10_Pa": [6200.0, 5600.0, 5200.0], "log10_chance_per_collision": {"rev-vdW-DF2": [-4.0, -3.8, -3.6], "r²SCAN+rVV10": [-4.8, -4.4, -4.2], "optB88-vdW": [-3.0, -3.0, -3.0], "RPBE": [-13.6, -11.7, -10.4], "range": [10.6, 8.7, 7.4], "range_without_RPBE": [1.8, 1.4, 1.2]}}}, "in_rev-vdW-DF2": {"apart": {"SiCl4*": "no bond to the slab", "Cl*": "Cl to 1 Si", "SiCl3*": "Si to 1 Si"}, "along_the_path": {"before": {"eV_against_the_top_on_the_structures_mesh": -0.42, "parting_Si2–Cl5_Å": 2.05, "bonded": "no bond to the slab"}, "top": {"eV_against_the_top_on_the_structures_mesh": 0.0, "parting_Si2–Cl5_Å": 2.13, "bonded": "Si to 1 Si"}, "after": {"eV_against_the_top_on_the_structures_mesh": -1.82, "parting_Si2–Cl5_Å": 3.85, "bonded": "Si to 1 Si; Cl to 1 Si"}}, "at_the_top": {"bonds_to_the_slab_Å": {"Si2–Si(l)": [2.89]}, "own_bonds_Å": {"Cl1–Si2": 2.09, "Si2–Cl3": 2.08, "Si2–Cl4": 2.09, "Si2–Cl5": 2.13}, "bader_charge_e": -0.24, "bader_charges_e": {"Cl1": -0.71, "Si2": 2.62, "Cl3": -0.73, "Cl4": -0.71, "Cl5": -0.7}, "work_function_eV": {"the_layer_alone": 4.77, "with_it": 5.32}, "wavenumbers_cm-1": "77i 9 28 31 57 72 137 139 181 215 216 326 470 488 543", "structure_Å": "Cl1 0.00 0.00 6.98; Si2 -0.26 -0.17 4.92; Cl3 -1.18 1.66 4.58; Cl4 -1.29 -1.98 4.90; Cl5 1.82 -0.22 4.43; Si(l) -0.58 -0.70 2.09"}}, "notes": ["SiCl4* is taken as it lands from the gas, with no full bond from its Si to the slab. A form with one may be much lower, and may be the one in which it lands on another face.", "On the clean face, the saddle's mode hardly changes the reacting Cl–Si distance, so it's mainly another motion, such as a turn, a slide or an approach to the slab.", "The two faces' tops are bound in unlike ways, so their difference includes a change of path.", "In RPBE the reactant lies above the free molecule at this structure, so barriers and rates from that state mean little there."], "doubts": ["Some of these results are doubtful; see the notes after them."], "notes_on_the_results": {"doubts": ["In rev-vdW-DF2 3 of 5 starts of SiCl4* didn't stay as they were. The lowest of those moved an atom of the surface by 1.8 Å, 0.11 eV above the given state.", "Cl* moves an atom of the slab or the layer by 1.48 Å, so it doesn't simply lie on the face as that was cut.", "SiCl3* moves distant atoms of the slab or the layer by up to 0.58 Å, so its energy may include a change of the face itself."]}, "run_times": ["a search for a fragment's layers with the learned potential PET-MAD (113 atoms): 3,032 s on 16 vCPUs (AMD EPYC).", "anneals by molecular dynamics, and relaxations with a learned potential, and not DFT (102 atoms): 103 s on one shared H100.", "relaxations with a learned potential, and not DFT (102 atoms): 2 s on one shared H100.", "rev-vdW-DF2 relaxation of a slab in our DFT code, 4 runs (102 atoms): 54 to 123 s each on 16 vCPUs (AMD EPYC).", "rev-vdW-DF2 single point on a slab in our DFT code, with a search for lower electronic states, 4 runs (102 to 107 atoms): 35 to 571 s each on 16 vCPUs (AMD EPYC, Intel Xeon).", "a search for a fragment's poses with the learned potential PET-MAD (107 atoms): 796 s on 16 vCPUs (AMD EPYC).", "a search for a step's saddles with the learned potential PET-MAD (107 atoms): 3,368 s on 16 vCPUs (AMD EPYC).", "rev-vdW-DF2 search for a saddle and its ends in our DFT code, with the learned potential PET-MAD choosing the steps (107 atoms): 1,234 s on 16 vCPUs (Intel Xeon).", "r²SCAN+rVV10 single point on a slab in our DFT code, with a search for lower electronic states, 2 runs (102 to 107 atoms): 114 to 143 s each on 16 vCPUs (AMD EPYC).", "optB88-vdW single point on a slab in our DFT code, with a search for lower electronic states, 2 runs (102 to 107 atoms): 98 to 178 s each on 16 vCPUs (Intel Xeon).", "RPBE single point on a slab in our DFT code, with a search for lower electronic states, 2 runs (102 to 107 atoms): 34 to 37 s each on 16 vCPUs (AMD EPYC).", "rev-vdW-DF2 force constants of an adsorbate by finite differences in our DFT code (107 atoms): 474 s on 16 vCPUs (AMD EPYC)."]}